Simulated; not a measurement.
{"formula": "Cs2InPu3O12", "space_group": "C2/m", "property": "magnetic ground state among collinear orders", "method": {"name": "r²SCAN+U (U = 1 eV on Pu)", "program": "dft", "known_error": "Our tests don't give its error for the magnetic order of a compound of Np or Pu, and it can choose the wrong order, or give one to a crystal that really has none."}, "notes": ["The moments are spins alone, and a site's is that within a sphere whose radius is about 0.4 of its atom's shortest bond.", "A label such as Pu1 counts that element's sites, in the structure's order.", "The values with spin–orbit coupling rest on a further run, with no atom moved and the spins started along c. All the others leave it out. A small change in an actinide's spin doesn't show that the coupling matters little.", "The moments on plutonium are the spins alone, without the orbital moment, which opposes the spin and is usually as large or larger. The real moments on plutonium, and their order, may be quite different, or they may vanish.", "With spin–orbit coupling a gap in r²SCAN+U is usually too narrow, so it needn't be nearer the real one than the gap without.", "With a U, an order of the f orbitals can distort a crystal far more than it really does."], "caution": "Some of these results are doubtful; see the notes after them.", "structure": {"cell": {"a": 12.943, "b": 7.98, "c": 7.528, "beta": 122.17}, "sites": [["Cs", "4i", 0.3834, 0, 0.6429], ["In", "2a", 0, 0, 0], ["Pu", "2c", 0, 0, 0.5], ["Pu", "4e", 0.25, 0.25, 0], ["O", "4i", 0.0699, 0, 0.3359], ["O", "4i", 0.3107, 0, 0.0491], ["O", "8j", 0.1285, 0.194, 0.0662], ["O", "8j", 0.1324, 0.2059, 0.7039]], "relaxed_in": "r²SCAN+U (U = 1 eV on Pu)", "starting_structure": "a calculated one from the Alexandria database"}, "values": {"magnetic_order": "antiferromagnetic", "kind_of_order_is_decided_in_this_method": true, "net_moment_μB_per_formula_unit": 0.0, "site_moments_μB": {"Pu1": [2.55, -2.55], "Pu2": [1.24, -1.24], "O4": [0.1, -0.1], "O2": [0.11, -0.11], "O3": [0.07, -0.07], "O1": [0.15, -0.15]}, "with_spin_orbit": {"sizes_of_spin_moments_μB": {"Pu": {"from": 1.14, "to": 2.42}}}, "without_it_on_the_same_k_points": {"sizes_of_spin_moments_μB": {"Pu": {"from": 1.24, "to": 2.55}}}, "list_of_orders": [{"order": "the ground state's order (spins opposed in none of the Pu1–Pu2 pairs at 3.96 Å, none of the Pu2–Pu2 pairs at 3.99 Å, all of the Pu1–Pu2 pairs at 6.45 Å and none of the Pu2–Pu2 pairs at 6.83 Å)", "energy_meV_per_magnetic_atom": -2.8}, {"order": "parallel spins", "energy_meV_per_magnetic_atom": 0}, {"order": "spins opposed in half of the Pu1–Pu2 pairs at 3.96 Å, all of the Pu2–Pu2 pairs at 3.99 Å, half of the Pu1–Pu2 pairs at 6.45 Å and all of the Pu2–Pu2 pairs at 6.83 Å", "energy_meV_per_magnetic_atom": 1.2}]}, "ground_state": {"method": "r²SCAN+U", "program": "dft", "energy_above_hull_meV_per_atom": 68}, "notes_on_the_results": {"notes": ["By their coarse meshes of k-points, the list's energies can be several meV off.", "The crystal's relaxation began in space group R-3m with 18 atoms in the primitive cell, and didn't keep that symmetry.", "Spins are parallel out to 3.99 Å, and opposed in all of the Pu1–Pu2 pairs at 6.45 Å and in all of the Pu2–Pu2 pairs at 6.47 Å. The pairs that O bridges at over 140° are Pu–O–Pu at 3.99 Å (143°), all parallel.", "This is the lowest state found from ten collinear starts. The list's distances and energies, per Pu, are from rougher runs with fewer k-points, on the structure relaxed from parallel spins. With the full k-points, and relaxed only where that promised a gain, this state lies 2.8 meV per Pu below parallel spins. Relaxing this order promised next to no gain, so its structure is the one to which the parallel start relaxed. The list leaves out further states, from +1.5 up.", "The electrons with a U may settle in several states, and this is the lowest that a search found in this cell. The orbitals with a U have less symmetry than the starting structure, and the atoms were free to follow. A run that starts from free atoms' orbitals, with high parallel spins, ends instead in a metal. That lies 7 meV per atom above the lowest state that a search of the orbitals finds, with both on a starting guess that a learned potential had relaxed and DFT hadn't.", "The ground state's band edges weren't searched for again with spin–orbit coupling, so its gap with that may be too wide."]}}